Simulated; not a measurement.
{"formula": "TlCa2PuCl8", "space_group": "P2/m", "property": "effective masses", "method": {"name": "r²SCAN+rVV10 without spin–orbit coupling or phonons, as the bare bands' conductivity masses, averaged over each edge's carriers at 300 K", "program": "The DFT code and BoltzTraP2 26.3.1"}, "notes": ["A carrier's mass is the harmonic mean over directions.", "The distance to the next band is the least at one k-point, among the states within 0.1 eV of the edge.", "A density-of-states mass is that of one band with both spins which would hold as many carriers.", "The moments are held in their order, which a real crystal may have lost at 300 K. Another order, even of nearly the same energy, can halve or double a heavy mass.", "Values are capped at 50 mₑ. A heavier mass is only rough, and the interpolation's noise can make it far too light.", "In reality an actinide's 5f bands are much changed by spin–orbit coupling and by correlation, which are left out, so the figures for any edge that is made of them are only a rough guide.", "Coordinates of k are in the reciprocal axes of the conventional cell.", "The remaining notes are on the crystal's structure and ground state.", "A partly filled 5f shell has several states in r²SCAN, and a calculation can end in one that is up to 0.1 eV per atom above the lowest, with another gap and another ranking of the magnetic orders.", "r²SCAN puts the filled 5f levels of plutonium too high and the empty ones too low, so the real gap may be much wider than r²SCAN's, as it was by 1.5 to 2 eV in our tests of three dioxides.", "With spin–orbit coupling a gap in r²SCAN+rVV10 is usually too narrow, so it needn't be nearer the real one than the gap without.", "r²SCAN+rVV10 can choose the wrong magnetic order, or give one to a crystal that really has none."], "caution": "Some of these results are doubtful; see the notes after them.", "values": {"electron_mass_mₑ": 31, "electron_masses_by_direction_mₑ": {"at 17° from the normal to the ab plane": 13, "at 17° from a": "over 50", "along b": "over 50"}, "electron_density_of_states_mass_mₑ": 11, "effective_density_of_conduction_states_at_300_K_per_cm3": 9.3e+20, "conduction_bottom_at": "zone-boundary point k = (0.5, 0, 0)", "distance_to_the_next_conduction_band_of_its_spin_eV": 0.0, "distance_to_the_conduction_bottom_of_the_other_spin_eV": 1.62, "hole_mass_mₑ": "over 50", "hole_masses_by_direction_mₑ": {"at 17° from c": "over 50", "at 17° from the normal to the bc plane": "over 50", "along b": "over 50"}, "hole_density_of_states_mass_mₑ": 15, "effective_density_of_valence_states_at_300_K_per_cm3": 1.5e+21, "valence_top_at": "zone-boundary point k = (0, 0.5, 0)", "distance_to_the_next_valence_band_of_its_spin_eV": 0.19, "distance_to_the_valence_top_of_the_other_spin_eV": 0.98}, "structure": {"cell": {"a": 6.417, "b": 8.551, "c": 6.525, "beta": 90.45}, "sites": [["Tl", "1a", 0, 0, 0], ["Ca", "2l", 0.5, 0.2456, 0.5], ["Pu", "1b", 0, 0.5, 0], ["Cl", "2m", 0.2655, 0, 0.6161], ["Cl", "2n", 0.2602, 0.5, 0.6562], ["Cl", "4o", 0.2616, 0.2825, 0.155]], "relaxed_in": "r²SCAN+rVV10", "starting_structure": "a calculated one from the Alexandria database"}, "ground_state": {"method": "r²SCAN+rVV10", "program": "dft", "energy_above_hull_meV_per_atom": 79, "magnetic_order": "ferromagnetic", "kind_of_order_is_decided_in_this_method": false}, "notes_on_the_results": {"notes": ["Electrons, whose edge lies at the zone-boundary point k = (0.5, 0, 0): 12.6 mₑ at 17° from the normal to the ab plane, 61 at 17° from a and 880 along b, with a harmonic mean of 30.9. Their density-of-states mass, that of one band with both spins which would hold as many carriers as all their valleys do, is 11.1 mₑ. At the edge's own wavevector, the next band of its spin lies 0.10 eV higher. Among the states within 0.1 eV of the edge, that vertical distance falls to zero. The other spin's edge lies about 1.62 eV higher.", "Holes, whose edge lies at the zone-boundary point k = (0, 0.5, 0): 82 mₑ at 17° from c, 400 at 17° from the normal to the bc plane and 10000 along b, with a harmonic mean of 200. Their density-of-states mass, that of one band with both spins which would hold as many carriers as all their valleys do, is 15.0 mₑ. At the edge's own wavevector, the next band of its spin lies 0.25 eV lower. Among the states within 0.1 eV of the edge, that vertical distance falls to about 0.19 eV. The other spin's edge lies about 0.98 eV lower.", "HSE06 puts the conduction bottom at zone-boundary point k = (0.5, 0.5, 0), so the electrons' masses may differ from these.", "HSE06 puts the valence top at zone-boundary point k = (0.5, 0.5, 0), so the holes' masses may differ from these.", "The gap of these bands, 0.99 eV, is well under HSE06's, 3.25, so their edges may be other states than the real ones, or have other shapes.", "The remaining notes are on the crystal's structure and ground state.", "The ground state's moments on plutonium are the spins alone, without the orbital moments that spin–orbit coupling brings. The real moments on plutonium, and their order, may be quite different, or they may vanish.", "The magnetic order is undecided, since the lowest states are too close to rank with confidence."], "on_the_method": {"known_error": "We have no test on magnets or on bands as narrow as its electrons' and holes', whose masses depend strongly on the functional, and whose real carriers often hop as small polarons."}}, "run_times": {"this_property": ["r²SCAN+rVV10 single point with band energies, 4 runs (12 atoms, 120 k-points, spin-polarised): from 80 s (bands at 90 k-points) to 2.6 min (bands at 52 k-points) on 16 vCPUs (Intel Xeon), summing to 7.0 min.", "BoltzTraP2, band interpolation and Boltzmann transport (12 atoms, 4 bands, 102 irreducible k-points): 4 s on 4 vCPUs (Intel Xeon).", "Together these used 1.9 vCPU-hours."]}}